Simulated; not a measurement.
{"formula": "Y2PdTe", "space_group": "Cmcm", "property": "optical response and colour of a metal", "method": {"name": "r²SCAN+rVV10", "program": "dft", "known_error": "In our tests on 21 metals, its reflectance near 633 nm missed the measured one by 4 percentage points in the median, but by 19 to 28 in copper, TiN and AuAl₂, and in an earlier test by 38 in VN."}, "notes": ["The spectrum is that of independent particles, without local fields or spin–orbit coupling. The free electrons' damping isn't calculated, but taken as 0.1 eV. The transitions between bands are smeared by 0.1 eV, and their lifetimes, which would smooth peaks and dips, are left out.", "A reflectance is a flat surface's at normal incidence, and the colour is that of its mirror reflection in daylight. They and ε are means over polarisations. The film is free-standing and has that mean ε, and the sunlight is AM1.5G. The sphere is far smaller than the wavelength, and a value for a range is a mean over photon energy. The dip is the lowest clear local minimum from 390 to 750 nm, and its place is only rough.", "The lowest plasmon is taken as the first energy at which ε₁ rises through zero with an ε₂ under 2, or under 5 if that zero is sharp. The strongest peak of energy loss can lie far higher. Over 8 eV ε₁ often grazes zero, so the plasmon can be many eV wide, and another zero could have counted. Its energy hasn't been tested against measurement."], "structure": {"cell": {"a": 4.001, "b": 22.852, "c": 4.495}, "sites": [["Y", "4c", 0, 0.0573, 0.25], ["Y", "4c", 0, 0.336, 0.25], ["Pd", "4c", 0, 0.4602, 0.25], ["Te", "4c", 0, 0.1944, 0.25]], "relaxed_in": "r²SCAN+rVV10", "starting_structure": "a calculated one from the Alexandria database"}, "values": {"unscreened_plasma_energy_of_free_electrons_eV": 2.76, "least_unscreened_plasma_energy_over_polarisations_eV": 1.65, "polarisation_of_plasmon_and_onset": "along a", "lowest_plasmon_eV": 14.03, "interband_onset_eV": null, "reflectance_percent": {"450 nm": 34, "550 nm": 32, "633 nm": 36, "650 nm": 37}, "permittivity_at_633_nm": {"ε1": 3.2, "ε2": 9.6}, "dip_in_reflectance": {"wavelength_nm": 410, "reflectance_percent": 30}, "interband_ε2": {"0.5 eV": 51, "0.75 eV": 20, "1 eV": 16, "1.25 eV": 12, "1.5 eV": 9.5, "2 eV": 9.3, "3 eV": 7.1, "5 eV": 8.5}, "colour_CIELAB": {"L*": 64, "a*": 3, "b*": -1, "C*": 4}, "sunlight_absorbed_by_an_opaque_piece_percent": 56, "daylight_through_a_10_nm_film_percent": 45, "width_of_hyperbolic_range_eV": 0.0, "absorption_of_a_small_sphere_in_water_um2_per_um3": {"400 to 700 nm": 17, "700 to 1350 nm": 10}, "mean_interband_ε2_from_800_to_2500_nm": 18}, "ground_state": {"method": "r²SCAN+rVV10", "program": "dft", "energy_above_hull_meV_per_atom": 39, "magnetic_order": "none"}, "notes_on_the_results": {"notes": ["The free electrons' plasma energy is 2.76 eV (3.5 along a, 1.7 along b and 2.8 along c). The plasmon is given for light polarised along a, where the crystal conducts best. That polarisation's ε₁ first rises through zero at 1.70 eV, but with an ε₂ of 7.7 that is too damped to count as a plasmon. The lowest zero that is sharp, or has little loss, is the plasmon at 14.03 eV.", "Up to 8 eV, the mean ε₂ of the transitions between bands has a local peak of 9.9 at 4.3 eV. For light polarised along a, the ε₂ of the transitions between bands is already over 1 at 0.3 eV, the lowest energy that is looked at, so no onset is given. A clear window, in which it stays under 1 just above the plasmon, is looked for only where the plasmon lies under 5 eV.", "At 633 nm, depending on the polarisation, it reflects 33% along a, 42% along b and 35% along c, a contrast of 9 points.", "The absorption of a small sphere of it in water has no strong, clear peak between 0.5 and 5 eV, but rises to 49 μm² per μm³ by 5 eV. The sphere's plasmon needs ε₁ near −3.5 and a small ε₂.", "From 4.68 eV to 6.09 eV, ε₁ is negative for one polarisation and positive for another, and that is the widest of several such stretches. But to count as hyperbolic it has to be larger in size than ε₂ in both, and no such range is 0.05 eV wide. Within that stretch it comes nearest at 5.78 eV, where ε is 1.1 + 7.6i along a, −1.1 + 7.5i along b and 1.1 + 7.8i along c."]}, "run_times": {"this_property": ["r²SCAN+rVV10 single point with independent-particle optics (8 atoms, 384 k-points, 192-point k-mesh for the optics, 145 bands, k·p interpolation between the k-points): 1.8 min on 4 vCPUs (AMD EPYC)."]}}